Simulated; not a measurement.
{"formula": "Ag2In2Te3S", "space_group": "C2", "property": "point defect", "of": {"defect": "Ag vacancy"}, "method": {"name": "DD-RSH-CAM supercell at one k-point, with the atoms held where r²SCAN+rVV10 left them after a search in PBEsol, and corrected for its size", "program": "VASP 6.6.1, with our DFT code for the band gap and the permittivities, and pydefect 0.10.1 for the correction", "known_error": "This sort of defect wasn't checked systematically, but donors' levels deeper than 0.1 eV were 0.4 eV from measured ones on average, and anion vacancies' 0.2 eV."}, "notes": ["Charges from +1 to −1 were calculated, in a supercell of 48 atoms whose images lie 11.8 Å apart. There, at one mean-value k-point, away from Γ, VASP relaxed six defect structures with PBEsol, and then, with r²SCAN+rVV10, the best at each charge that the defect held. A relaxation stops, often at its first step in the second functional, once it is predicted to gain under 4 meV more in the first or 8 meV in the second, and that gain is counted. One that runs out of steps may have up to 50 meV left. The size correction (after Kumagai and Oba) uses a static permittivity of 11.6 to 12.4 by axis.", "A shallow level's depth isn't the hybrid's own, since the model takes its mass and permittivity from the study in r²SCAN.", "The remaining notes are on the crystal's structure and ground state.", "r²SCAN+rVV10 puts Cu's and Ag's filled d levels too high, so such a compound's gap is typically 0.6 to 1.1 eV too narrow, and can close.", "With spin–orbit coupling a gap in r²SCAN+rVV10 is usually too narrow, so it needn't be nearer the real one than the gap without."], "caution": "Some of these results are doubtful; see the notes after them.", "values": {"host_band_gap_eV": 1.32, "stable_charges": [0, -1], "transition_levels": [{"charges": "0/-1", "above_valence_band_eV": 0.04, "below_conduction_band_eV": 1.28, "kind": "shallow acceptor"}]}, "structure": {"cell": {"a": 13.753, "b": 6.366, "c": 6.272, "beta": 116.12}, "sites": [["Ag", "4c", 0.1113, 0, 0.8247], ["In", "4c", 0.1216, 0.4691, 0.3816], ["Te", "2a", 0, 0.735, 0], ["Te", "4c", 0.248, 0.2225, 0.2353], ["S", "2b", 0, 0.2532, 0.5]], "relaxed_in": "r²SCAN+rVV10", "starting_structure": "a calculated one, made by putting other elements into a structure from the Materials Project or the Crystallography Open Database and relaxing it with the learned potential PET-OMat"}, "ground_state": {"method": "r²SCAN+rVV10", "program": "our DFT code", "energy_above_hull_meV_per_atom": 22, "magnetic_order": "none"}, "notes_on_the_results": {"notes": ["VASP then ran DD-RSH-CAM on two of the defect's structures and on the perfect cell, with the atoms held. Those are the states that were stable in r²SCAN or might become so, and the hybrid hasn't tested any other charge. The valence-band top is the perfect cell's highest level, moved by r²SCAN's step from its k-point to the true top, and the gap of 1.3 eV is DD-RSH-CAM's by our DFT code. These values leave out spin–orbit coupling, which narrows the ground state's gap by 0.11 eV. DD-RSH-CAM's share of exact exchange falls from 100% at short range to 11% at long range, which is the inverse of the crystal's electronic permittivity, and is half way between at 0.4 Å.", "As the Fermi level rises through the gap, the defect's charge goes from 0 to −1. (0/−1) is shallow: no deeper state of its hole was found, and a hydrogen-like model with a calculated band mass of 0.4 free-electron masses binds it by roughly 0.039 eV. No positive state was found to be stable in the gap.", "Counting from the valence-band top, the study from r²SCAN+rVV10's energies, in HSE06's gap of 1.1 eV, has (0/−1) shallow, about 0.039 eV from the valence-band top by a hydrogen-like model.", "At a charge of −1, its nearest S (at first 2.52 Å away) moves about 0.15 Å inwards, and its 3 nearest Te (at first 2.77 to 2.81 Å away) move about 0.25 Å inwards.", "In DD-RSH-CAM some of the charge is in a band at a charge of 0, so that state is left out.", "These further numbers aren't settled. A state at a charge of 0 isn't counted, since some of the charge is in a band. If it is counted, then by DD-RSH-CAM's own states, at 0 and −1, (0/−1) lies 0.16 eV above the valence-band top. The energy of so spread a hole depends on the cell. At its one k-point, the perfect crystal's highest filled level lies 0.10 eV below the valence-band top, and the hole gains up to 0.18 eV by exchange with itself."]}, "run_times": {"this_property": ["Our DFT code, r²SCAN DFPT permittivity and Born charges with their ground state (8 atoms, 147 k-points, further k-points of its own for the field's response): 88 s on 16 vCPUs (Intel Xeon).", "Our DFT code, RPA@r²SCAN dielectric matrix at one q-point with its ground state (8 atoms, 4 k-points, 1,028 empty bands, 150 eV screening cutoff): 26 s on 16 vCPUs (AMD EPYC).", "Our DFT code, DD-RSH-CAM single point (8 atoms, 60 k-points): 1.9 min on 16 vCPUs (AMD EPYC).", "Our DFT code, DD-RSH-CAM's screened stand-in single point with band energies (8 atoms, 60 k-points, bands at 1 k-point): 2.5 min on 16 vCPUs (AMD EPYC).", "Our DFT code, r²SCAN single point, 2 runs (8 atoms): 9 s (36 k-points) and 50 s (147 k-points) on 4 vCPUs.", "Our DFT code, r²SCAN single point with band energies, 3 runs (8 atoms): from 18 s (96 k-points, bands at 5 k-points) to 88 s (96 k-points, bands at 141 k-points) on 4 vCPUs, summing to 2.1 min.", "Our DFT code, HSE06 single point with band energies (8 atoms, 60 k-points, bands at 1 k-point): 2.1 min on 16 vCPUs (AMD EPYC).", "Our DFT code, HSE06 single point (8 atoms, 60 k-points): 2.0 min on 16 vCPUs (AMD EPYC).", "Our DFT code, r²SCAN DFPT Γ-point phonons, permittivity and Born charges with their ground state (8 atoms, 147 k-points, further k-points of its own for the field's response): 9.1 min on 4 vCPUs (Intel Xeon 6975P-C).", "pydefect, finite-size charge corrections, 6 runs: 2 to 3 s each on 4 vCPUs, summing to 14 s.", "Its runs, timed or not, include those on the perfect crystal, and the semilocal search for the defect's structures."]}}